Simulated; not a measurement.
{"film": "amorphous Ga₂O₃", "defect": "one added F", "series": "Added F atoms in amorphous Ga₂O₃, from site to site", "method": "Plane-wave PAW DFT in our DFT code, at the one k-point (¼, ¼, ¼) and at the film's own fixed lattice. r²SCAN found the structures, with the middle of a smooth cutoff at 330 eV in the searches and then at 540 eV. HSE06, DD-PBE0 and HISS are single points at those structures, at 510 eV. DD-PBE0 has 1/ε∞ = 0.307 of exact exchange, by the film's calculated ε∞, and HISS is a double range-separated hybrid. An even number of electrons was relaxed without spin, and then tested for a lower magnetic state in r²SCAN, but not in the hybrids. \"HSE06, relaxed\" is no single point, but has each structure converged again in HSE06. At each charge DFT relaxed starting structures about the site. Where a first round of those gave a form of the wanted sort, with an even number of electrons, a learned potential proposed more. The lowest form of that sort was taken, which needn't be the lowest in the cell. Where hops were searched, it then settled, step by step, into any lower minimum that it reaches with its charge kept, either over less than 0.2 eV or, if that minimum is no hop away, by a way no higher than its lowest hop. The film wasn't annealed about it. Only the ion F⁻ was searched, between the film's atoms or in the place of an O that it pushes out. The first starts lay within about 3.5 Å of the chosen O, and were followed wherever they relaxed to. A formation energy has the Fermi level at the same method's conduction edge, counts F from ½F₂ at rest, and has Kumagai and Oba's correction for a charge's images. The edges are from a 2×2×2 mesh through Γ. Electrons that spread over more than a quarter of the atoms are the band's, and give no value. Atoms' charges and spins, lengths and harmonic wavenumbers are r²SCAN's, the last with all but the defect's own atoms held. A free energy adds the ideal gases, those atoms' modes and an O₂'s spin states, less the chosen O's three modes for each O of the film that those atoms include or replace, and no other change in the film's vibrations or edges. To see whether the glass itself had relaxed, each of r²SCAN's forms was undone and relaxed, which can miss a gain. A form one hop away wasn't, and may include one. It's the end of a hop that was recorded, and others may end lower. In, Ga and Zn count as bonded to O, F or N within 2.65, 2.35 and 2.5 Å, and to Cl within 0.35 more. Two anions are bonded within 2.1 Å, or 2.3 with Cl. A metal's count of O leaves out an added O₂. Its bond to O is broken or made if it passes that length by 0.15 Å on both sides. Coordinates are in Å from the middle of the defect's anions, or from the O that has most of a lone hole, as are a form's distances to the chosen site and to other forms. The film's change leaves out any atom that is added or taken out, with its bonds.", "film's_making": "The film is modelled by 8 cubic, periodic and stoichiometric cells of 180 atoms, with no surface and no hydrogen of their own. A learned potential cooled each from a melt, at 10 K/ps from 1,900 to 700 K, at no pressure. r²SCAN relaxed the cells to zero pressure, though a cube keeps a shear stress of about 1 GPa, and aged them: it put a vacancy (neutral, and +2) or a proton at each O, or a hydride beside each metal atom, relaxed, undid that and relaxed again, and kept any form that was over 0.04 eV lower with no O–O or metal–metal bond. A wider search can still find lower ones. A sputtered or ALD film isn't made so, and its structure may differ.", "known_errors": "At 30 sites of ten such defects in three compositions, r²SCAN's search was repeated with up to twice the starts and other random shakes. Of their 55 forms, 51 kept their energy within 0.05 eV. The other four differed by 0.3 to 0.5 eV (20 to 35% of r²SCAN's mean gap), two each way, so a search can miss a lower form. In cells four times as large, relaxed again in r²SCAN at the lower cutoff and with no new search, 55 formation energies moved by 0.13 eV, and 39 levels by 0.12 (root mean squares; both about 9% of that gap). Those of charged added O, of two holes and of two trapped electrons moved by up to 0.5. At the same structures, 16 r²SCAN levels differed in VASP by 0.04 eV, and 47 formation energies by 0.08 (root mean squares; 3 and 6% of that gap).", "lab_check": "No energy or level of this defect in an amorphous film was compared with a measurement, so those and their trends with composition are unchecked. In crystals, the enthalpies of making ZnF₂ and GaF₃ from their metals' oxides and F₂, with O₂ given off, were compared with measured ones, at 298 K and with r²SCAN's harmonic modes. HSE06's were 2.5% off (0.05 eV for each F; a root mean square), within our bar of 0.2 eV, r²SCAN's and DD-PBE0's 3%, and HISS's 6%. HSE06's gap of amorphous InGaZnO₄ is 21% under measured ones, and DD-PBE0's and HISS's are 8 to 9% over.", "cell": {"atoms": "Ga72 O108", "side_Å": 12.91, "film's_density_g/cm³": 5.26}, "site": "cell 6, site 126, an O that was chosen at random, apart from its cell's others", "cell's_gap_eV": {"r²SCAN": 2.29, "HSE06": 3.44, "DD-PBE0": 4.73, "HISS": 4.48, "HSE06, relaxed": 3.45}, "calculated_static_permittivity_in_the_correction": 11.1, "charges": [{"charge": "−1", "starting_structures": "45", "it_is": "a fluoride ion", "its_anions": [{"atom": "F", "its_metals_(and_how_many_O_each_has)": "Ga at 1.86 Å (4 O), Ga at 2.23 Å (4 O)", "Bader_charge_e": -0.8}], "from_the_chosen_site_Å": 5.32, "film's_change": {"furthest_move": "O by 0.32 Å", "bonds_broken": "1 Ga–O", "bonds_made": "1 Ga–O"}, "atoms_within_3.5_Å_xyz": "F 0.00 0.00 0.00; Ga 1.75 -0.49 -0.37; Ga -2.14 -0.58 -0.14; O 1.20 -0.51 -2.19; O -2.10 0.15 1.53; O -1.86 0.16 -1.84; O 2.32 1.23 0.41; O -1.46 -2.27 0.26; O 1.90 -1.77 0.95; Ga -0.55 -0.89 -2.77; Ga -1.39 1.80 1.91; O 0.42 2.26 1.91; O -1.55 2.62 -0.09; O 0.85 -0.39 2.97; Ga 1.84 1.14 2.38; Ga -2.38 1.90 -1.51", "its_own_atoms'_wavenumbers_cm⁻¹": [478, 243, 206], "formation_energy_eV": {"r²SCAN": -3.43, "HSE06": -3.42, "DD-PBE0": -4.01, "HISS": -3.98, "HSE06, relaxed": -3.45}, "of_which_the_images'_correction_in_r²SCAN_eV": 0.13, "to_add_for_a_free_energy_eV": {"against": "1 bar of F₂", "100 °C": 0.33, "250 °C": 0.46}}], "note_on_the_runs": "A run of rough relaxations has up to four, with the time of all and the steps of the longest.", "run_times": ["rough r²SCAN relaxations of a search, in our DFT code, 13 runs (180 to 181 atoms): 90 to 1,204 s each on 4 vCPUs (AMD EPYC, Intel Xeon).", "relaxations with a learned potential, and not DFT (181 atoms): 8 s on one shared H100.", "r²SCAN relaxation and single point, in our DFT code, 2 runs (180 to 181 atoms): 245 to 354 s each on 8 vCPUs (AMD EPYC, Intel Xeon).", "single points in HSE06, DD-PBE0, HISS, with the search for lower states, in our DFT code (181 atoms): 41 s on one H100.", "HSE06 relaxation and single point, in our DFT code (181 atoms): 24 s on one H100.", "r²SCAN force constants by finite differences, in our DFT code, 2 runs (180 to 181 atoms): 267 to 390 s each on 8 vCPUs (AMD EPYC, Intel Xeon).", "the molecule F₂ in each method, with its modes, in our DFT code (2 atoms): 117 s on 8 vCPUs (AMD EPYC).", "rough r²SCAN relaxations of a search, in our DFT code (180 atoms): 62 s on 8 vCPUs (AMD EPYC).", "single points in HSE06, DD-PBE0, HISS, with the search for lower states, in our DFT code (180 atoms): 54 s on one H200.", "HSE06 relaxation and single point, in our DFT code (180 atoms): 27 s on one H200.", "single points in r²SCAN, HSE06, DD-PBE0, HISS, with the search for lower states, in our DFT code (180 atoms): 147 s on one H200.", "single points in HSE06, with the search for lower states, in our DFT code (180 atoms): 38 s on one H200."]}